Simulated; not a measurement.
{"what": "The passage of one Co atom through graphene with no defect, at 6% biaxial tension.", "series": ["Metals through graphene with no defect, at 6% biaxial tension (the metal changes)", "Co through graphene with no defect, under biaxial tension (the strain changes)"], "method": "Plane-wave PAW DFT in our DFT code, with a smooth cutoff about 510 eV, Gaussian smearing of 0.05 eV, a dipole correction and a search for lower electronic states at each minimum and top. Structures, and every value that names no other method, are from r²SCAN+rVV10 on a shifted 2×2 k-mesh, at its own lattice constant. The values of HSE06+rVV10, rev-vdW-DF2, RPBE are single points at those structures, and not their own minima or saddles. HSE06's rVV10 has our DFT code's own fitted damping. RPBE has no dispersion. Each value under energies includes the change that r²SCAN+rVV10 gave on a shifted 4×4 k-mesh. The periodic cell is neutral, with one guest, and the sheet free-standing, with no substrate, metal film or field. Energies are static, with no zero-point or thermal terms, and with collinear spin and no spin–orbit coupling.", "search": "The learned potential PET-MAD-S 1.6 proposed the structures: it dropped the atom on up to ten spots of each face (or of one, where they're alike) and put it at 16 random places in the sheet, all within 2.3 Å of the cell's middle, and relaxed 4 ways through, of which 1 had its minima relaxed in DFT. The minima and tops given here were then relaxed in r²SCAN+rVV10, with every atom free and the cell fixed, the tops by a climbing elastic band. The atom was also dropped on any of the usual sites that those lacked in r²SCAN+rVV10 itself. The path is the lowest over all those hops, which may be joined through copies by symmetry. Hops that looked far lower than the highest weren't climbed. No path was tried on which the atom stays behind in place of one of the sheet's, so a lower route may exist.", "lab_check": "The barriers are unchecked, as we found no measured one for a metal's passage through a known opening. Against related measurements, mostly on supported sheets or bulk crystals, r²SCAN+rVV10 missed two of our marks. Taking a top under the free atom's energy plus 0.3 eV as passable, it gave 4 of 5 reported outcomes (3 of them inferred with DFT's help), but not the only one that was blocked, Au at bilayer silica. For K on graphene it gave a binding 46% (0.46 eV) stronger, and a height just over 7% lower, than those on graphite, against marks of 25% and 7%. It met our marks on 6 bond lengths in graphene's holes (1.2% off on average; 4 are EXAFS fits of N-doped carbon powders) and on adatoms' sites and magnetism (5 of 6 right, but not Co's site).", "known_errors": "The search can miss a lower path or minimum. A second one, with other random starts and twice the effort, moved 5 of 58 random cases' barriers by over 0.1 eV: one down by 0.4 eV (53%), and four up by 8 to 14%. Another learned potential led DFT to a barrier over 0.1 eV lower in 2 of 27 (by 4 to 5%), and to such a deeper minimum in 1 of 28 (by 7% of its binding). Cells about twice as large moved 10 barriers by 0.05 eV on average (1.5% of their mean, but 45% of the smallest), and their binding energies by up to 7%, though the cases that depend most on the k-mesh weren't among them. In 4 cases VASP, on the same structures, differed by up to 0.02 eV in the barrier (at most 8%) and up to 0.13 eV in the binding energy (29% of that one).", "definitions": "A minimum counts if the guest has pulled none of the sheet's atoms from its place, or else only where no other was found. A landing is the lowest such one that an atom dropped from that side relaxed into, which can lie within the sheet, or at which the proposed paths stopped at over 0.5 Å from the middle on that side, if the way from there has the same top. A barrier is the path's top over that landing, so it leaves out the energy to get away again afterwards. The binding energy is the free atom's and the empty sheet's, less that of the deepest minimum that counts, which needn't lie on the path. A height is over the sheet's middle plane, as that lies about the atom. The solid metal is hcp Co.", "empty_sheet": {"cell": "C72", "unstrained_lattice_constant_A": 2.455, "faces_are_alike": true, "widest_straight_channel_radius_to_the_nuclei_A": 1.5, "buckling_A": 0.0, "cell_moment_muB": {"r²SCAN+rVV10": 0.0, "HSE06+rVV10": 0.0, "rev-vdW-DF2": 0.0, "RPBE": 0.0}, "work_function_of_the_upper_face_eV": 4.75}, "free_atom_moment_muB": {"r²SCAN+rVV10": 3.0, "HSE06+rVV10": 3.0, "rev-vdW-DF2": 3.0, "RPBE": 3.0}, "energies": {"barrier_from_above_eV": {"r²SCAN+rVV10": 2.41, "HSE06+rVV10": 2.76, "rev-vdW-DF2": 2.56, "RPBE": 3.0}, "binding_energy_eV": {"r²SCAN+rVV10": 1.42, "HSE06+rVV10": 0.72, "rev-vdW-DF2": 1.77, "RPBE": 1.05}, "top_over_the_free_atom_eV": {"r²SCAN+rVV10": 0.99, "HSE06+rVV10": 2.04, "rev-vdW-DF2": 0.78, "RPBE": 1.95}, "deepest_minimum_over_the_solid_metal_eV": {"r²SCAN+rVV10": 3.48}, "top_over_the_solid_metal_eV": {"r²SCAN+rVV10": 5.89}}, "agreement": {"barrier_from_above": "The 4 functionals span 0.59 eV (24% of r²SCAN+rVV10's value), and agree on the sign.", "binding_energy": "The 4 functionals span 1.05 eV (74% of r²SCAN+rVV10's value), and agree on the sign.", "top_over_the_free_atom": "The 4 functionals span 1.26 eV (127% of r²SCAN+rVV10's value), and agree on the sign."}, "rates": {"about": "log₁₀ of the passages a second of an atom at the upper landing, by Arrhenius's law with an assumed, and not calculated, attempt frequency of 10¹³ per second. It leaves out getting away on the far side, and the atom's leaving by easier ways.", "at_100_C": {"r²SCAN+rVV10": -19.5, "HSE06+rVV10": -24.3, "rev-vdW-DF2": -21.6, "RPBE": -27.5, "spread_in_decades": 8.0}, "at_400_C": {"r²SCAN+rVV10": -5.0, "HSE06+rVV10": -7.7, "rev-vdW-DF2": -6.2, "RPBE": -9.5, "spread_in_decades": 4.4}}, "landing_from_above": {"height_A": 1.42, "nearest_neighbours_A": {"C": [2.09, 2.09, 2.09, 2.09, 2.09, 2.09]}, "guest_hirshfeld_moment_muB": 1.35, "guest_bader_charge_e": 0.68, "largest_move_of_a_sheet_atom_A": 0.04, "cell_moment_muB": {"r²SCAN+rVV10": 1.0, "HSE06+rVV10": 1.06, "rev-vdW-DF2": 1.0, "RPBE": 1.0}, "about_the_moments": "On the finer k-mesh r²SCAN+rVV10 gives the cell 1.3 μB, so these moments, and the splitting of any levels, come partly from the coarser one.", "work_function_of_the_upper_face_eV": 4.06}, "top_of_the_path": {"height_A": 0.44, "nearest_neighbours_A": {"C": [1.79, 1.8, 1.82, 1.82, 2.01, 2.01]}, "guest_hirshfeld_moment_muB": 0.86, "guest_bader_charge_e": 0.75, "sheet_bonds_opened": ["C–C from 1.50 to 2.43 Å", "C–C from 1.50 to 2.43 Å"], "largest_move_of_a_sheet_atom_A": 0.66, "cell_moment_muB": {"r²SCAN+rVV10": 1.0, "HSE06+rVV10": 1.0, "rev-vdW-DF2": 1.0, "RPBE": 1.0}, "work_function_of_the_upper_face_eV": 4.67, "energy_of_bending_the_sheet_alone_eV": 6.94}, "path": {"about": "From above to below, in r²SCAN+rVV10, without the finer mesh. Energies count from the landing from above, and the images' include the smearing's entropy.", "steps": [{"minimum_eV": 0.0, "height_A": 1.42, "nearest_neighbours_A": {"C": [2.09, 2.09, 2.09, 2.09, 2.09, 2.09]}}, {"hop": "climbed", "top_eV": 2.42, "images_height_A": [1.42, 1.08, 0.44, 0.16, -0.0], "images_eV": [0.01, 2.06, 2.42, 2.08, 1.97], "images_cell_moment_muB": [1.0, 1.0, 1.0, 1.0, 1.0]}, {"minimum_eV": 1.97, "height_A": -0.0, "nearest_neighbours_A": {"C": [1.85, 1.85, 1.86, 1.87, 1.89, 1.89]}}, {"hop": "a copy of another by symmetry", "top_eV": 2.42, "images_height_A": [0.0, -0.16, -0.44, -1.08, -1.42], "images_eV": [1.97, 2.08, 2.42, 2.06, 0.01], "images_cell_moment_muB": [1.0, 1.0, 1.0, 1.0, 1.0]}, {"minimum_eV": 0.0, "height_A": -1.42, "nearest_neighbours_A": {"C": [2.09, 2.09, 2.09, 2.09, 2.09, 2.09]}}]}, "structures": {"about": "Cartesian positions in Å, from r²SCAN+rVV10, of the guest and of 24 of the sheet's atoms about its way.", "cell": [[15.612, 0.0, 0.0], [-7.806, 13.521, 0.0], [0.0, 0.0, 14.0]], "empty": ["C 0.00 1.50 0.00", "C 1.30 0.75 0.00", "C -1.30 3.76 0.00", "C 0.00 3.00 0.00", "C 2.60 -3.00 0.00", "C 1.30 -0.75 0.00", "C 2.60 -1.50 0.00", "C 2.60 1.50 0.00", "C 3.90 0.75 0.00", "C 1.30 3.76 0.00", "C 2.60 3.00 0.00", "C 3.90 -0.75 0.00", "C -3.90 0.75 0.00", "C -2.60 -3.00 0.00", "C -1.30 -3.76 0.00", "C -3.90 -0.75 0.00", "C -2.60 -1.50 0.00", "C -2.60 1.50 0.00", "C -1.30 0.75 0.00", "C -2.60 3.00 0.00", "C 0.00 -3.00 0.00", "C 1.30 -3.76 0.00", "C -1.30 -0.75 0.00", "C 0.00 -1.50 0.00"], "landing_from_above": ["Co 0.00 0.00 1.40", "C 0.00 1.52 -0.03", "C 1.31 0.76 -0.03", "C -1.30 3.77 0.00", "C 0.00 3.03 0.00", "C 2.61 -3.01 0.00", "C 1.32 -0.76 -0.03", "C 2.63 -1.52 0.00", "C 2.63 1.52 0.00", "C 3.91 0.76 0.00", "C 1.30 3.77 0.00", "C 2.61 3.01 0.00", "C 3.91 -0.76 0.00", "C -3.91 0.76 0.00", "C -2.61 -3.01 0.00", "C -1.30 -3.77 0.00", "C -3.91 -0.76 0.00", "C -2.63 -1.52 0.00", "C -2.63 1.52 0.00", "C -1.32 0.76 -0.03", "C -2.61 3.01 0.00", "C 0.00 -3.03 0.00", "C 1.30 -3.77 0.00", "C -1.31 -0.76 -0.03", "C 0.00 -1.52 -0.03"], "top_of_the_path": ["Co -0.09 0.16 0.53", "C -0.35 1.93 0.36", "C 1.62 0.55 0.05", "C -1.39 3.94 0.03", "C -0.08 3.26 0.12", "C 2.67 -3.10 -0.02", "C 1.57 -0.83 0.01", "C 2.74 -1.62 -0.01", "C 2.71 1.47 0.01", "C 4.00 0.72 -0.03", "C 1.29 3.83 0.04", "C 2.60 3.01 0.03", "C 4.01 -0.80 -0.03", "C -3.97 0.80 0.04", "C -2.62 -3.10 -0.03", "C -1.31 -3.87 -0.03", "C -3.90 -0.75 0.03", "C -2.62 -1.62 0.01", "C -2.78 1.69 0.12", "C -1.50 1.27 0.36", "C -2.72 3.18 0.03", "C 0.03 -3.19 -0.01", "C 1.35 -3.86 -0.02", "C -1.29 -1.13 0.05", "C -0.07 -1.78 0.01"]}, "run_times": ["relaxation with r²SCAN+rVV10 in our DFT code (2 atoms): 4 s on 8 vCPUs (AMD EPYC).", "starting structures, relaxed by the learned potential PET-MAD-S 1.6 (72 atoms): 51 s on 4 vCPUs (AMD EPYC).", "r²SCAN+rVV10 relaxations in our DFT code, with searches for lower electronic states, 7 runs (72 to 73 atoms): 77 to 851 s each on 16 vCPUs (AMD EPYC).", "a search for resting places and paths, by the learned potential PET-MAD-S 1.6 (73 atoms): 356 s on 8 vCPUs (Intel Xeon).", "r²SCAN+rVV10 climbing elastic band in our DFT code, with a search for lower electronic states at its top (73 atoms): 1,482 s on 16 vCPUs (AMD EPYC).", "single points in our DFT code, with searches for lower electronic states, by r²SCAN+rVV10, rev-vdW-DF2, RPBE, 4 runs (1 to 73 atoms): 174 to 974 s each on 16 vCPUs (AMD EPYC).", "HSE06+rVV10 single point in our DFT code, started from r²SCAN+rVV10's, with searches for lower electronic states, 4 runs (1 to 73 atoms): 29 to 101 s each on one H200.", "single points in our DFT code, with searches for lower electronic states, by r²SCAN+rVV10 (72 atoms): 191 s on 16 vCPUs (AMD EPYC).", "r²SCAN+rVV10 relaxation of the solid metal in our DFT code (2 atoms): 12 s on 8 vCPUs (AMD EPYC)."]}